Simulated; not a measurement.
{"material": "amorphous MgAl₂O₄", "defect": "interstitial O", "method": "These results are calculated by density functional theory, in the hybrid HSE06 unless a key names another functional. The film is modelled by 6 periodic cells, with no surface, which were chosen from 8 for a low energy and a wide gap. First the learned potential PET-MAD-S 1.6 quenched them from the melt at about 60 K/ps, with springs to keep hot anions from pairing. r²SCAN then aged each by keeping whichever of over 100 local disturbances lowered it, and r²SCAN+rVV10 relaxed it to zero stress. Plain r²SCAN then relaxed its atoms once more. Each site is a random hollow of a cell. The film only relaxes about the defect, and isn't melted or annealed with it. The search can move the defect by a bond or more, and to another place at each charge. Our plane-wave PAW DFT code relaxed each charge at fixed volume and spin, first in r²SCAN (500 eV) from distorted starts and from the neighbouring charges' structures, and then in HSE06 (450 eV) from the best of those, at the k-point (¼, ¼, ¼), with Γ too for the band edges. Spin–orbit coupling and zero-point motion are left out. Charged cells have Kumagai and Oba's correction, and vertical levels that of Gake et al., both in our own code, with the film's dielectric constants from perturbation theory in r²SCAN, at Γ in one to three of its cells.", "known_error": "In our tests, mostly on vacancies, H and main-group guests in oxides and nitrides, a site's thermodynamic level in HSE06 moved by 0.05 eV in VASP at the same structures (root mean square), by 0.2 in a cell four times as large, and by 0.2 with 60% more starts, which moved a mean of six sites by 0.1. Most hardly moved, and a few by 1 eV or more. Those starts moved HSE06's vertical levels by 0.4 eV, and formation energies in both HSE06 and r²SCAN by 0.2, apart from two sites in Si₃N₄. Where we compared them, HSE06's gaps of such cells lay from about 1.5 eV under measured ones (SiO₂ and AlN) to about 1 over (Nb₂O₅), so whether a level near an edge is in a real film's gap isn't settled.", "check_against_measurements": "In HSE06, eleven vertical levels in amorphous oxides were 0.9 eV from measured absorption, photoemission and detrapping energies (root mean square), which misses our bar of 0.6, though an absorption also has the attraction that these leave out. The error in a change was 1.2 eV, against 2.1 for predicting none. HSE06's thermodynamic levels in two silicate glasses failed against redox potentials in melts: under 80% of pairs were in order, and changes were worse than predicting none. A melt compensates each charge and these cells don't, and the errors follow the defect's charge, by about 1 eV for each unit.", "definitions": "A level is the Fermi level at which two relaxed charges are equal in energy, whatever barrier lies between them. A vertical level keeps the atoms of its first charge, and has no attraction between electron and hole. Each method's edges are its own highest filled and lowest empty levels of the same cell with nothing added. They can be tail states, and they and the film's own traps can lie on the miscoordinated atoms that a fast quench leaves. U is the level at which a charge gains an electron less that at which it loses one. It is given only at sites where every carrier is on or beside the defect, so its mean needn't be the difference of the mean levels. A carrier counts as spread if under about half of it lies in a sphere of 15 atoms' volume. So small a cell can't hold a shallow, hydrogen-like state. A state with no unpaired electron is spin-restricted. Each method has its own state of each charge, which is the lowest that it found, except that one with a spread carrier has to be 0.7 eV lower to count, and one with a carrier trapped elsewhere 0.5 eV. Charges that weren't tried can be lower, as the film itself can trap further carriers. A bond is any contact within 0.45 Å of the covalent radii's sum that no third atom bridges at over 80°. Formation energies have the Fermi level at the method's own valence edge, and exchange atoms with O₂ molecules. They leave out what the glass itself gained, where undoing the defect shows a gain. An atom's spin or share is that in its Voronoi cell.", "charges_tried": ["+1", "0", "−1", "−2"], "site": "3 of 6", "place_angstrom": [7.08, 4.8, 5.53], "the_host_cells_atoms_by_number_of_bonds_in_r2scan": {"Al": {"4": 21, "5": 7, "6": 2}, "Mg": {"4": 1, "5": 12, "6": 2}, "O": {"2": 1, "3": 33, "4": 24, "5": 2}}, "structure_before_relaxing_made_from_the_r2scan_host": {"lattice_angstrom": [[10.257, -0.256, -0.118], [-0.259, 10.876, 0.151], [-0.118, 0.155, 10.275]], "positions_angstrom": {"Al1": [0.08, 9.85, 8.34], "Al2": [6.68, 8.64, 2.42], "Al3": [3.93, 1.21, 4.32], "Al4": [9.48, 2.02, 6.4], "Al5": [6.28, 7.71, 5.24], "Al6": [9.36, 8.42, 5.81], "Al7": [4.27, 3.64, 5.58], "Al8": [3.64, 8.59, 7.14], "Al9": [1.14, 7.04, 7.9], "Al10": [1.78, 1.08, 2.44], "Al11": [5.8, 4.53, 0.41], "Al12": [5.27, 0.43, 6.73], "Al13": [1.16, 3.9, 8.46], "Al14": [3.77, 10.62, 1.13], "Al15": [3.07, 3.81, 2.87], "Al16": [6.64, 5.72, 3.09], "Al17": [9.56, 0.28, 4.12], "Al18": [2.87, 5.58, 10.23], "Al19": [6.79, 10.56, 4.98], "Al20": [8.69, 4.76, 9.25], "Al21": [5.14, 2.03, 1.68], "Al22": [5.71, 8.4, 9.66], "Al23": [9.44, 7.4, 2.66], "Al24": [7.99, 2.78, 1.18], "Al25": [7.28, 2.84, 4.12], "Al26": [9.57, 4.56, 3.01], "Al27": [2.18, 1.19, 9.65], "Al28": [8.18, 6.97, 7.84], "Al29": [7.14, -0.04, 0.46], "Al30": [7.73, 10.25, 8.13], "Mg31": [1.93, 0.37, 6.34], "Mg32": [3.72, 7.47, 2.18], "Mg33": [9.62, 1.3, 9.29], "Mg34": [0.47, 7.15, 0.47], "Mg35": [3.81, 6.49, 5.07], "Mg36": [9.17, 4.87, 5.99], "Mg37": [2.66, 8.81, 10.04], "Mg38": [5.04, 6.29, 7.92], "Mg39": [1.63, 9.12, 3.28], "Mg40": [6.68, 3.42, 6.85], "Mg41": [9.62, 10.1, 1.17], "Mg42": [0.87, 3.24, 1.13], "Mg43": [4.36, 3.18, 8.61], "Mg44": [1.13, 6.76, 5.01], "Mg45": [1.37, 3.26, 5.03], "O46": [3.25, 1.27, 1.29], "O47": [4.48, 5.37, 9.58], "O48": [2.63, 7.43, 3.85], "O49": [1.04, 8.44, 9.01], "O50": [4.62, 4.54, 7.04], "O51": [3.19, 4.61, 4.5], "O52": [8.31, 3.09, 5.68], "O53": [8.67, 1.04, 7.57], "O54": [1.17, 0.63, 8.26], "O55": [7.57, 4.23, 0.18], "O56": [0.3, 1.49, 5.36], "O57": [2.46, 2.87, 9.02], "O58": [6.73, 2.59, 2.36], "O59": [9.47, 3.14, 2.0], "O60": [7.78, 7.21, 5.97], "O61": [6.44, 10.02, 9.43], "O62": [7.67, 7.18, 2.67], "O63": [0.44, 3.57, 6.93], "O64": [4.27, 2.52, 3.14], "O65": [5.5, 8.2, 1.16], "O66": [8.5, 9.8, 5.03], "O67": [2.54, 6.92, 0.66], "O68": [5.88, 3.38, 5.03], "O69": [8.71, 8.76, 7.62], "O70": [2.98, 9.26, 1.77], "O71": [1.73, 5.55, 8.79], "O72": [5.24, 2.89, 0.17], "O73": [3.17, 2.18, 5.63], "O74": [6.64, 7.19, 8.77], "O75": [5.64, 0.32, 1.32], "O76": [7.9, 4.92, 7.66], "O77": [9.32, 6.39, 9.23], "O78": [0.14, 8.65, 1.71], "O79": [5.43, 0.59, 4.91], "O80": [5.48, 1.95, 7.55], "O81": [5.45, 5.27, 1.91], "O82": [2.43, 11.02, 3.89], "O83": [-0.14, 8.08, 4.34], "O84": [3.36, -0.14, 9.6], "O85": [0.92, 1.26, 0.61], "O86": [2.45, 7.29, 6.71], "O87": [10.0, 3.5, 9.45], "O88": [0.29, 0.18, 2.87], "O89": [7.74, 9.83, 1.75], "O90": [5.58, 6.46, 4.23], "O91": [3.52, 10.31, 6.87], "O92": [0.55, 9.61, 6.58], "O93": [10.09, 6.56, 6.64], "O94": [2.58, 4.32, 1.26], "O95": [8.13, 1.36, 0.19], "O96": [7.96, 1.1, 4.1], "O97": [-0.27, 6.12, 2.09], "O98": [4.14, 8.21, 8.82], "O99": [6.49, 10.28, 6.78], "O100": [9.13, 10.2, 9.5], "O101": [7.89, 4.6, 3.61], "O102": [4.93, 7.65, 6.36], "O103": [0.27, 4.95, 4.59], "O104": [1.63, 2.76, 3.06], "O105": [6.18, 9.08, 4.08], "O106": [7.08, 4.8, 5.53]}}, "gap_in_hse06_ev": 5.14, "gap_in_r2scan_ev": 4.09, "levels": [{"charges": "+1/0", "above_valence_edge_in_hse06_ev": 0.15, "below_conduction_edge_in_hse06_ev": 4.99, "above_valence_edge_in_r2scan_ev": -0.7}, {"charges": "0/−1", "above_valence_edge_in_hse06_ev": 2.3, "below_conduction_edge_in_hse06_ev": 2.83, "above_valence_edge_in_r2scan_ev": 1.23}, {"charges": "−1/−2", "above_valence_edge_in_hse06_ev": 1.88, "below_conduction_edge_in_hse06_ev": 3.26, "above_valence_edge_in_r2scan_ev": 1.2}, {"charges": "0/−2", "above_valence_edge_in_hse06_ev": 2.09, "below_conduction_edge_in_hse06_ev": 3.05, "above_valence_edge_in_r2scan_ev": 1.22}], "vertical_levels": [{"from_charge": "+1", "to_charge": "0", "above_valence_edge_in_hse06_ev": 2.99, "below_conduction_edge_in_hse06_ev": 2.15}, {"from_charge": "−1", "to_charge": "−2", "above_valence_edge_in_hse06_ev": 3.8, "below_conduction_edge_in_hse06_ev": 1.34}, {"from_charge": "−2", "to_charge": "−1", "above_valence_edge_in_hse06_ev": 0.53, "below_conduction_edge_in_hse06_ev": 4.6}], "u_by_charge_in_hse06_ev": {"0": 2.16, "−1": -0.42}, "states_in_hse06": [{"charge": "+1", "unpaired_electrons": 1, "carriers": "on or beside the defect", "lowest_of_the_charges_tried_at_fermi_levels": "below 0.15 eV", "formation_energy_in_hse06_ev": 0.49, "formation_energy_in_r2scan_ev": 1.17, "correction_included_in_hse06_ev": 0.33, "bonds_of_the_added_O": "O at 1.31, Mg at 2.19 Å", "O_atoms_that_moved_over_1.2_angstrom_and_may_have_moved_the_defect": 1, "new_bonds_between_anions": ["O60–O106 at 1.32 Å"], "atoms_with_most_spin": [{"atom": "O106", "spin": 0.6}, {"atom": "O60", "spin": 0.32, "from_the_added_atom_angstrom": 1.3, "bonds": "O at 1.31, Al at 1.85, Al at 2.21 Å"}], "unpaired_electrons_tried_in_either_method": [1, 3], "starts": {"HSE06": 2, "r²SCAN": 23}, "largest_force_ev_per_angstrom": 0.016, "relaxed_positions_of_atoms_that_moved_over_0.15_angstrom": {"Al5": [5.95, 7.95, 5.03], "Al6": [9.45, 8.56, 5.86], "Al28": [8.35, 6.96, 8.13], "Mg34": [0.56, 7.13, 0.63], "Mg36": [9.24, 4.83, 6.15], "O60": [7.61, 7.37, 5.62], "O77": [9.35, 6.35, 9.48], "O90": [5.37, 6.73, 3.94], "O93": [9.89, 6.64, 6.84], "O97": [-0.24, 6.18, 2.23], "O105": [6.14, 9.29, 3.95], "O106": [7.58, 6.07, 5.44]}}, {"charge": "0", "unpaired_electrons": 0, "carriers": "on or beside the defect", "lowest_of_the_charges_tried_at_fermi_levels": "above 0.15 eV and below 2.09 eV", "formation_energy_in_hse06_ev": 0.64, "formation_energy_in_r2scan_ev": 0.47, "bonds_of_the_added_O": "O at 1.46, Al at 1.95, Mg at 2.07, Mg at 2.36 Å", "O_atoms_that_moved_over_1.2_angstrom_and_may_have_moved_the_defect": 1, "new_bonds_between_anions": ["O76–O106 at 1.45 Å"], "other_minima": [{"uncorrected_energy_over_this_in_hse06_ev": 0.2, "unpaired_electrons": 0}, {"uncorrected_energy_over_this_in_hse06_ev": 0.27, "unpaired_electrons": 0}], "unpaired_electrons_tried_in_either_method": [0, 2], "starts": {"HSE06": 3, "r²SCAN": 28}, "largest_force_ev_per_angstrom": 0.009, "relaxed_positions_of_atoms_that_moved_over_0.15_angstrom": {"Al12": [5.18, 0.28, 6.71], "Al20": [8.69, 4.7, 9.43], "Mg36": [8.89, 5.11, 5.68], "Mg38": [5.33, 6.06, 7.84], "Mg40": [6.92, 2.71, 6.95], "O50": [4.39, 4.49, 7.08], "O53": [8.55, 1.21, 7.55], "O55": [7.62, 4.29, 0.43], "O63": [0.59, 3.52, 6.95], "O68": [5.95, 3.2, 5.23], "O76": [7.51, 4.25, 8.12], "O77": [9.26, 6.3, 9.13], "O80": [5.37, 1.74, 7.63], "O91": [3.46, 10.17, 6.84], "O106": [7.48, 5.36, 7.18]}}, {"charge": "−1", "unpaired_electrons": 1, "carriers": "on or beside the defect", "formation_energy_in_hse06_ev": 2.94, "formation_energy_in_r2scan_ev": 1.7, "correction_included_in_hse06_ev": 0.08, "bonds_of_the_added_O": "Al at 1.86, Mg at 1.95, Mg at 2.17, Mg at 2.26 Å", "O_atoms_that_moved_over_1.2_angstrom_and_may_have_moved_the_defect": 2, "atoms_with_most_spin": [{"atom": "O50", "spin": 0.58, "from_the_added_atom_angstrom": 2.2, "bonds": "Al at 1.87, Al at 1.97, Mg at 2.08 Å"}, {"atom": "O106", "spin": 0.37}], "unpaired_electrons_tried_in_either_method": [1], "starts": {"HSE06": 1, "r²SCAN": 24}, "largest_force_ev_per_angstrom": 0.029, "relaxed_positions_of_atoms_that_moved_over_0.15_angstrom": {"Al3": [3.88, 1.1, 4.2], "Al7": [4.15, 3.47, 5.79], "Al12": [5.18, 0.52, 6.65], "Al13": [1.35, 3.9, 8.31], "Al27": [2.13, 1.1, 9.78], "Mg32": [3.82, 7.35, 2.23], "Mg35": [3.92, 6.25, 5.13], "Mg39": [1.76, 9.01, 3.27], "Mg40": [6.62, 3.64, 6.75], "Mg42": [0.97, 3.2, 0.98], "Mg43": [4.16, 3.16, 8.7], "O46": [3.11, 1.16, 1.26], "O47": [4.45, 5.26, 9.47], "O48": [2.72, 7.32, 3.91], "O50": [2.96, 3.89, 7.17], "O51": [3.18, 4.44, 4.5], "O57": [2.31, 2.83, 9.35], "O64": [4.27, 2.4, 3.03], "O68": [5.76, 3.29, 4.99], "O70": [3.12, 9.14, 1.8], "O73": [3.1, 1.95, 5.53], "O80": [5.23, 2.16, 7.35], "O81": [5.56, 5.32, 1.78], "O82": [2.39, 10.9, 3.78], "O85": [0.81, 1.16, 0.65], "O106": [4.86, 4.93, 6.69]}}, {"charge": "−2", "unpaired_electrons": 0, "lowest_of_the_charges_tried_at_fermi_levels": "above 2.09 eV", "formation_energy_in_hse06_ev": 4.83, "formation_energy_in_r2scan_ev": 2.9, "correction_included_in_hse06_ev": 0.58, "bonds_of_the_added_O": "Al at 1.87, Mg at 1.91, Mg at 1.99, Mg at 2.18 Å", "O_atoms_that_moved_over_1.2_angstrom_and_may_have_moved_the_defect": 2, "other_minima": [{"uncorrected_energy_over_this_in_hse06_ev": 0.2, "unpaired_electrons": 0}], "unpaired_electrons_tried_in_either_method": [0], "starts": {"HSE06": 3, "r²SCAN": 14}, "largest_force_ev_per_angstrom": 0.018, "relaxed_positions_of_atoms_that_moved_over_0.15_angstrom": {"Al3": [3.9, 1.09, 4.16], "Al4": [9.33, 2.08, 6.38], "Al7": [4.13, 3.46, 5.89], "Al12": [5.15, 0.54, 6.6], "Al13": [1.38, 3.85, 8.25], "Al15": [3.04, 3.67, 2.93], "Al16": [6.73, 5.75, 2.96], "Al27": [2.13, 1.11, 9.8], "Mg32": [3.86, 7.3, 2.23], "Mg35": [4.0, 6.18, 5.14], "Mg39": [1.82, 8.99, 3.26], "Mg40": [6.58, 3.76, 6.67], "Mg42": [0.99, 3.19, 0.95], "Mg43": [4.08, 3.21, 8.63], "Mg45": [1.48, 3.29, 5.24], "O46": [3.09, 1.13, 1.26], "O47": [4.42, 5.25, 9.45], "O48": [2.76, 7.29, 3.92], "O50": [2.75, 3.75, 7.1], "O51": [3.19, 4.43, 4.52], "O52": [8.19, 3.17, 5.64], "O57": [2.28, 2.86, 9.44], "O63": [0.17, 3.64, 6.99], "O64": [4.27, 2.39, 2.98], "O68": [5.71, 3.22, 4.95], "O70": [3.16, 9.1, 1.79], "O73": [3.13, 1.88, 5.49], "O79": [5.37, 0.46, 4.8], "O80": [5.17, 2.18, 7.32], "O81": [5.58, 5.33, 1.73], "O82": [2.41, 10.87, 3.74], "O85": [0.79, 1.13, 0.66], "O90": [5.62, 6.51, 4.05], "O99": [6.43, 10.44, 6.8], "O106": [4.98, 4.95, 6.64]}}]}